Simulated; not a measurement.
{"series": "A molecule breaks one of a surface atom's bonds (the etchant: H₂O; the proton's relay: none; the surface: Ge(111), with one H on each top Ge atom; the site: 1; the bond: to *Ge (a back bond); the atom's bonds to the solid: 3)", "what_changes": "the atom's end groups", "about": "These values are gathered from the members' own records, and the series may have further members that aren't given here. A pair of members is compared in the methods that have both. The methods disagree on it if two put it in opposite orders, each by more than any stated margin, and it's otherwise too close to tell if one is within that margin. Signs are counted likewise. A percentage is null where the mean size is within the margin. Agreement between methods doesn't show that they're right.", "quantities": [{"quantity": "the barrier from the lowest earlier minimum on the surface to the saddle, in eV", "methods_and_checks": ["Plane-wave PAW DFT on slabs in the DFT code, with no zero-point terms. A learned potential proposed the structures, r²SCAN+rVV10 converged them, and any other method is a single point on those. Where 17 saddles from the same search were set against experiments, mostly for small molecules on silicon and metals, r²SCAN+rVV10's energy from the gas was off by 0.38 eV on average (70% of their mean size), and too low in 16. Against seven measured activation energies of eliminations from silanes, halodisilanes and germanes in the gas, r²SCAN+rVV10 with zero-point terms was off by 0.18 eV on average (8%), and missed our mark on the changes between like reactions (0.28 eV off, or about 100% of their mean size). On those molecules ωB97M-V (7%) and CCSD(T) (5%) met our marks. The highest step of one atom's removal didn't predict the measured activation energies of eight whole etches of Si and SiO₂, and missed our mark. Three of those, all by halogens or their atoms, had a stage for which no path to a stable product was found, and the other five were off by 0.8 eV on average (about 80%). RPBE has no dispersion term, so can put a state that dispersion binds, as it does a large adsorbed molecule, far too high. The methods' agreement is therefore also counted without it."], "members": [{"member": "Br", "r²SCAN+rVV10": 2.25, "HSE06-D3(BJ)": 2.46, "rev-vdW-DF2": 2.22, "RPBE": 2.55, "ωB97M-V": 2.46}, {"member": "Cl", "r²SCAN+rVV10": 2.16, "HSE06-D3(BJ)": 2.36, "rev-vdW-DF2": 2.15, "RPBE": 2.49, "ωB97M-V": 2.36}], "agreement": {"margin": 0.03, "all methods but RPBE": {"on_each_member's_sign": {"agree": 2, "disagree": 0}, "on_each_pair's_order": {"agree": 1, "disagree": 0}}, "all methods": {"on_each_member's_sign": {"agree": 2, "disagree": 0}, "on_each_pair's_order": {"agree": 1, "disagree": 0}}, "HSE06-D3(BJ) against r²SCAN+rVV10": {"on_each_member's_sign": {"agree": 2, "disagree": 0}, "on_each_pair's_order": {"agree": 1, "disagree": 0}, "mean_difference": 0.205, "mean_absolute_difference_as_percent_of_the_mean_size": 9.3, "mean_absolute_difference_in_changes_between_members_as_percent_of_their_mean_size": 11.1}, "rev-vdW-DF2 against r²SCAN+rVV10": {"on_each_member's_sign": {"agree": 2, "disagree": 0}, "on_each_pair's_order": {"agree": 1, "disagree": 0}, "mean_difference": -0.02, "mean_absolute_difference_as_percent_of_the_mean_size": 0.9, "mean_absolute_difference_in_changes_between_members_as_percent_of_their_mean_size": 22.2}, "ωB97M-V against r²SCAN+rVV10": {"on_each_member's_sign": {"agree": 2, "disagree": 0}, "on_each_pair's_order": {"agree": 1, "disagree": 0}, "mean_difference": 0.205, "mean_absolute_difference_as_percent_of_the_mean_size": 9.3, "mean_absolute_difference_in_changes_between_members_as_percent_of_their_mean_size": 11.1}, "RPBE against r²SCAN+rVV10": {"on_each_member's_sign": {"agree": 2, "disagree": 0}, "on_each_pair's_order": {"agree": 1, "disagree": 0}, "mean_difference": 0.315, "mean_absolute_difference_as_percent_of_the_mean_size": 14.3, "mean_absolute_difference_in_changes_between_members_as_percent_of_their_mean_size": 33.3}}}, {"quantity": "the largest rise on the whole way from the reactants to the products, any desorption included, in eV", "methods_and_checks": ["Plane-wave PAW DFT on slabs in the DFT code, with no zero-point terms. A learned potential proposed the structures, r²SCAN+rVV10 converged them, and any other method is a single point on those. Where 17 saddles from the same search were set against experiments, mostly for small molecules on silicon and metals, r²SCAN+rVV10's energy from the gas was off by 0.38 eV on average (70% of their mean size), and too low in 16. Against seven measured activation energies of eliminations from silanes, halodisilanes and germanes in the gas, r²SCAN+rVV10 with zero-point terms was off by 0.18 eV on average (8%), and missed our mark on the changes between like reactions (0.28 eV off, or about 100% of their mean size). On those molecules ωB97M-V (7%) and CCSD(T) (5%) met our marks. The highest step of one atom's removal didn't predict the measured activation energies of eight whole etches of Si and SiO₂, and missed our mark. Three of those, all by halogens or their atoms, had a stage for which no path to a stable product was found, and the other five were off by 0.8 eV on average (about 80%). RPBE has no dispersion term, so can put a state that dispersion binds, as it does a large adsorbed molecule, far too high. The methods' agreement is therefore also counted without it."], "members": [{"member": "Br", "r²SCAN+rVV10": 2.25, "HSE06-D3(BJ)": 2.46, "rev-vdW-DF2": 2.22, "RPBE": 2.55, "ωB97M-V": 2.46}, {"member": "Cl", "r²SCAN+rVV10": 2.16, "HSE06-D3(BJ)": 2.36, "rev-vdW-DF2": 2.15, "RPBE": 2.49, "ωB97M-V": 2.36}], "agreement": {"margin": 0.03, "all methods but RPBE": {"on_each_member's_sign": {"agree": 2, "disagree": 0}, "on_each_pair's_order": {"agree": 1, "disagree": 0}}, "all methods": {"on_each_member's_sign": {"agree": 2, "disagree": 0}, "on_each_pair's_order": {"agree": 1, "disagree": 0}}, "HSE06-D3(BJ) against r²SCAN+rVV10": {"on_each_member's_sign": {"agree": 2, "disagree": 0}, "on_each_pair's_order": {"agree": 1, "disagree": 0}, "mean_difference": 0.205, "mean_absolute_difference_as_percent_of_the_mean_size": 9.3, "mean_absolute_difference_in_changes_between_members_as_percent_of_their_mean_size": 11.1}, "rev-vdW-DF2 against r²SCAN+rVV10": {"on_each_member's_sign": {"agree": 2, "disagree": 0}, "on_each_pair's_order": {"agree": 1, "disagree": 0}, "mean_difference": -0.02, "mean_absolute_difference_as_percent_of_the_mean_size": 0.9, "mean_absolute_difference_in_changes_between_members_as_percent_of_their_mean_size": 22.2}, "ωB97M-V against r²SCAN+rVV10": {"on_each_member's_sign": {"agree": 2, "disagree": 0}, "on_each_pair's_order": {"agree": 1, "disagree": 0}, "mean_difference": 0.205, "mean_absolute_difference_as_percent_of_the_mean_size": 9.3, "mean_absolute_difference_in_changes_between_members_as_percent_of_their_mean_size": 11.1}, "RPBE against r²SCAN+rVV10": {"on_each_member's_sign": {"agree": 2, "disagree": 0}, "on_each_pair's_order": {"agree": 1, "disagree": 0}, "mean_difference": 0.315, "mean_absolute_difference_as_percent_of_the_mean_size": 14.3, "mean_absolute_difference_in_changes_between_members_as_percent_of_their_mean_size": 33.3}}}, {"quantity": "the saddle's energy from the gas, in eV", "methods_and_checks": ["Plane-wave PAW DFT on slabs in the DFT code, with no zero-point terms. A learned potential proposed the structures, r²SCAN+rVV10 converged them, and any other method is a single point on those. Where 17 saddles from the same search were set against experiments, mostly for small molecules on silicon and metals, r²SCAN+rVV10's energy from the gas was off by 0.38 eV on average (70% of their mean size), and too low in 16. Against seven measured activation energies of eliminations from silanes, halodisilanes and germanes in the gas, r²SCAN+rVV10 with zero-point terms was off by 0.18 eV on average (8%), and missed our mark on the changes between like reactions (0.28 eV off, or about 100% of their mean size). On those molecules ωB97M-V (7%) and CCSD(T) (5%) met our marks. The highest step of one atom's removal didn't predict the measured activation energies of eight whole etches of Si and SiO₂, and missed our mark. Three of those, all by halogens or their atoms, had a stage for which no path to a stable product was found, and the other five were off by 0.8 eV on average (about 80%). RPBE has no dispersion term, so can put a state that dispersion binds, as it does a large adsorbed molecule, far too high. The methods' agreement is therefore also counted without it."], "members": [{"member": "Br", "r²SCAN+rVV10": 2.04, "HSE06-D3(BJ)": 2.24, "rev-vdW-DF2": 2.03, "RPBE": 2.53, "ωB97M-V": 2.26}, {"member": "Cl", "r²SCAN+rVV10": 1.94, "HSE06-D3(BJ)": 2.14, "rev-vdW-DF2": 1.95, "RPBE": 2.47, "ωB97M-V": 2.15}], "agreement": {"margin": 0.03, "all methods but RPBE": {"on_each_member's_sign": {"agree": 2, "disagree": 0}, "on_each_pair's_order": {"agree": 1, "disagree": 0}}, "all methods": {"on_each_member's_sign": {"agree": 2, "disagree": 0}, "on_each_pair's_order": {"agree": 1, "disagree": 0}}, "HSE06-D3(BJ) against r²SCAN+rVV10": {"on_each_member's_sign": {"agree": 2, "disagree": 0}, "on_each_pair's_order": {"agree": 1, "disagree": 0}, "mean_difference": 0.2, "mean_absolute_difference_as_percent_of_the_mean_size": 10.1, "mean_absolute_difference_in_changes_between_members_as_percent_of_their_mean_size": 0.0}, "rev-vdW-DF2 against r²SCAN+rVV10": {"on_each_member's_sign": {"agree": 2, "disagree": 0}, "on_each_pair's_order": {"agree": 1, "disagree": 0}, "mean_difference": 0.0, "mean_absolute_difference_as_percent_of_the_mean_size": 0.5, "mean_absolute_difference_in_changes_between_members_as_percent_of_their_mean_size": 20.0}, "ωB97M-V against r²SCAN+rVV10": {"on_each_member's_sign": {"agree": 2, "disagree": 0}, "on_each_pair's_order": {"agree": 1, "disagree": 0}, "mean_difference": 0.215, "mean_absolute_difference_as_percent_of_the_mean_size": 10.8, "mean_absolute_difference_in_changes_between_members_as_percent_of_their_mean_size": 10.0}, "RPBE against r²SCAN+rVV10": {"on_each_member's_sign": {"agree": 2, "disagree": 0}, "on_each_pair's_order": {"agree": 1, "disagree": 0}, "mean_difference": 0.51, "mean_absolute_difference_as_percent_of_the_mean_size": 25.6, "mean_absolute_difference_in_changes_between_members_as_percent_of_their_mean_size": 40.0}}}, {"quantity": "the adsorption energy, in eV", "methods_and_checks": ["Plane-wave PAW DFT on slabs in the DFT code, with no zero-point terms. A learned potential proposed the structures, r²SCAN+rVV10 converged them, and any other method is a single point on those. Where 17 saddles from the same search were set against experiments, mostly for small molecules on silicon and metals, r²SCAN+rVV10's energy from the gas was off by 0.38 eV on average (70% of their mean size), and too low in 16. Against seven measured activation energies of eliminations from silanes, halodisilanes and germanes in the gas, r²SCAN+rVV10 with zero-point terms was off by 0.18 eV on average (8%), and missed our mark on the changes between like reactions (0.28 eV off, or about 100% of their mean size). On those molecules ωB97M-V (7%) and CCSD(T) (5%) met our marks. The highest step of one atom's removal didn't predict the measured activation energies of eight whole etches of Si and SiO₂, and missed our mark. Three of those, all by halogens or their atoms, had a stage for which no path to a stable product was found, and the other five were off by 0.8 eV on average (about 80%). RPBE has no dispersion term, so can put a state that dispersion binds, as it does a large adsorbed molecule, far too high. The methods' agreement is therefore also counted without it."], "members": [{"member": "Br", "r²SCAN+rVV10": -0.21, "HSE06-D3(BJ)": -0.21, "rev-vdW-DF2": -0.2, "RPBE": -0.02, "ωB97M-V": -0.2}, {"member": "Cl", "r²SCAN+rVV10": -0.22, "HSE06-D3(BJ)": -0.22, "rev-vdW-DF2": -0.2, "RPBE": -0.02, "ωB97M-V": -0.21}], "agreement": {"margin": 0.03, "all methods but RPBE": {"on_each_member's_sign": {"agree": 2, "disagree": 0}, "on_each_pair's_order": {"agree": 0, "disagree": 0, "too_close_to_tell": 1}}, "all methods": {"on_each_member's_sign": {"agree": 0, "disagree": 0, "too_close_to_tell": 2}, "on_each_pair's_order": {"agree": 0, "disagree": 0, "too_close_to_tell": 1}}, "HSE06-D3(BJ) against r²SCAN+rVV10": {"on_each_member's_sign": {"agree": 2, "disagree": 0}, "on_each_pair's_order": {"agree": 0, "disagree": 0, "too_close_to_tell": 1}, "mean_difference": 0.0, "mean_absolute_difference_as_percent_of_the_mean_size": 0.0, "mean_absolute_difference_in_changes_between_members_as_percent_of_their_mean_size": null}, "rev-vdW-DF2 against r²SCAN+rVV10": {"on_each_member's_sign": {"agree": 2, "disagree": 0}, "on_each_pair's_order": {"agree": 0, "disagree": 0, "too_close_to_tell": 1}, "mean_difference": 0.015, "mean_absolute_difference_as_percent_of_the_mean_size": 7.0, "mean_absolute_difference_in_changes_between_members_as_percent_of_their_mean_size": null}, "ωB97M-V against r²SCAN+rVV10": {"on_each_member's_sign": {"agree": 2, "disagree": 0}, "on_each_pair's_order": {"agree": 0, "disagree": 0, "too_close_to_tell": 1}, "mean_difference": 0.01, "mean_absolute_difference_as_percent_of_the_mean_size": 4.7, "mean_absolute_difference_in_changes_between_members_as_percent_of_their_mean_size": null}, "RPBE against r²SCAN+rVV10": {"on_each_member's_sign": {"agree": 0, "disagree": 0, "too_close_to_tell": 2}, "on_each_pair's_order": {"agree": 0, "disagree": 0, "too_close_to_tell": 1}, "mean_difference": 0.195, "mean_absolute_difference_as_percent_of_the_mean_size": 90.7, "mean_absolute_difference_in_changes_between_members_as_percent_of_their_mean_size": null}}}, {"quantity": "the reaction energy, in eV", "methods_and_checks": ["Plane-wave PAW DFT on slabs in the DFT code, with no zero-point terms. A learned potential proposed the structures, r²SCAN+rVV10 converged them, and any other method is a single point on those. Where 17 saddles from the same search were set against experiments, mostly for small molecules on silicon and metals, r²SCAN+rVV10's energy from the gas was off by 0.38 eV on average (70% of their mean size), and too low in 16. Against seven measured activation energies of eliminations from silanes, halodisilanes and germanes in the gas, r²SCAN+rVV10 with zero-point terms was off by 0.18 eV on average (8%), and missed our mark on the changes between like reactions (0.28 eV off, or about 100% of their mean size). On those molecules ωB97M-V (7%) and CCSD(T) (5%) met our marks. The highest step of one atom's removal didn't predict the measured activation energies of eight whole etches of Si and SiO₂, and missed our mark. Three of those, all by halogens or their atoms, had a stage for which no path to a stable product was found, and the other five were off by 0.8 eV on average (about 80%). RPBE has no dispersion term, so can put a state that dispersion binds, as it does a large adsorbed molecule, far too high. The methods' agreement is therefore also counted without it."], "members": [{"member": "Br", "r²SCAN+rVV10": 0.84, "HSE06-D3(BJ)": 1.02, "rev-vdW-DF2": 0.9, "RPBE": 1.37, "ωB97M-V": 0.9}, {"member": "Cl", "r²SCAN+rVV10": 0.76, "HSE06-D3(BJ)": 0.94, "rev-vdW-DF2": 0.83, "RPBE": 1.31, "ωB97M-V": 0.81}], "agreement": {"margin": 0.03, "all methods but RPBE": {"on_each_member's_sign": {"agree": 2, "disagree": 0}, "on_each_pair's_order": {"agree": 1, "disagree": 0}}, "all methods": {"on_each_member's_sign": {"agree": 2, "disagree": 0}, "on_each_pair's_order": {"agree": 1, "disagree": 0}}, "HSE06-D3(BJ) against r²SCAN+rVV10": {"on_each_member's_sign": {"agree": 2, "disagree": 0}, "on_each_pair's_order": {"agree": 1, "disagree": 0}, "mean_difference": 0.18, "mean_absolute_difference_as_percent_of_the_mean_size": 22.5, "mean_absolute_difference_in_changes_between_members_as_percent_of_their_mean_size": 0.0}, "rev-vdW-DF2 against r²SCAN+rVV10": {"on_each_member's_sign": {"agree": 2, "disagree": 0}, "on_each_pair's_order": {"agree": 1, "disagree": 0}, "mean_difference": 0.065, "mean_absolute_difference_as_percent_of_the_mean_size": 8.1, "mean_absolute_difference_in_changes_between_members_as_percent_of_their_mean_size": 12.5}, "ωB97M-V against r²SCAN+rVV10": {"on_each_member's_sign": {"agree": 2, "disagree": 0}, "on_each_pair's_order": {"agree": 1, "disagree": 0}, "mean_difference": 0.055, "mean_absolute_difference_as_percent_of_the_mean_size": 6.9, "mean_absolute_difference_in_changes_between_members_as_percent_of_their_mean_size": 12.5}, "RPBE against r²SCAN+rVV10": {"on_each_member's_sign": {"agree": 2, "disagree": 0}, "on_each_pair's_order": {"agree": 1, "disagree": 0}, "mean_difference": 0.54, "mean_absolute_difference_as_percent_of_the_mean_size": 67.5, "mean_absolute_difference_in_changes_between_members_as_percent_of_their_mean_size": 25.0}}}]}